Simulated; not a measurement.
{"formula": "Ba8PtO2", "space_group": "C2/m", "property": "plasma frequency and Fermi velocity", "method": {"name": "r²SCAN+rVV10", "program": "The DFT code and BoltzTraP2 26.3.1", "known_error": "In our tests on 28 metals, its plasma frequencies missed the measured ones by 13% in the median and were mostly too high, most of all in the magnets Fe and FeSn, at 1.7 and 2.6 times the measured."}, "notes": ["BoltzTraP2 interpolated the bands from 320 irreducible k-points. The sums over the Fermi surface are at 300 K, without spin–orbit coupling. The plasma frequency is Drude's, unscreened. All electrons are taken to have one mean free path λ, which isn't calculated. Correlations that make electrons heavier are left out.", "These are the figures of the magnetic order that is given, and can change much with that order.", "The remaining notes are on the crystal's structure and ground state.", "r²SCAN+rVV10 can give a metal moments that are too large, or that the real one lacks, and can choose the wrong order."], "caution": "The crystal's structure or ground state is in some doubt; see the notes after the results.", "values": {"plasma_frequency_eV": 1.46, "rms_fermi_velocity_1e5_m_per_s": 2.58, "resistivity_times_mean_free_path_1e-16_ohm_m2": 64.1, "lowest_plasma_frequency_eV": 1.25, "highest_plasma_frequency_eV": 1.78, "resistivity_times_mean_free_path_along_best_axis_1e-16_ohm_m2": 45.6, "resistivity_times_mean_free_path_along_worst_axis_1e-16_ohm_m2": 87.8, "spin_polarisation_of_current_percent": -27}, "structure": {"cell": {"a": 14.359, "b": 10.219, "c": 7.355, "beta": 92.36}, "sites": [["Ba", "4i", 0.1669, 0, 0.3041], ["Ba", "4i", 0.3596, 0, 0.7319], ["Ba", "8j", 0.1097, 0.1954, 0.7697], ["Pt", "2a", 0, 0, 0], ["O", "4i", 0.1948, 0, 0.6487]], "relaxed_in": "r²SCAN+rVV10", "starting_structure": "a calculated one from the Alexandria database"}, "ground_state": {"method": "r²SCAN+rVV10", "program": "dft", "energy_above_hull_meV_per_atom": 27, "magnetic_order": "ferromagnetic", "kind_of_order_is_decided_in_this_method": false}, "notes_on_the_results": {"notes": ["The plasma frequency is 1.78 eV at 11° from a, 1.28 along b and 1.25 at 11° from the normal to the ab plane, with a root mean square of 1.46.", "The resistivity times λ is 45.6 × 10⁻¹⁶ Ω m² at 10° from a, 74.3 along b and 87.8 at 10° from the normal to the ab plane, with a harmonic mean of 64.1.", "The mean plasma frequency is 0.88 eV for the majority spin and 1.16 eV for the minority spin, which add in squares. In these sums the two spins have 0.27 and 0.32 states per eV and atom, with root-mean-square velocities of 2.31 and 2.79 × 10⁵ m/s. With one relaxation time, the current's spin polarisation is 27%, in favour of the minority spin.", "The remaining notes are on the crystal's structure and ground state.", "The magnetic order is undecided, since no order with opposed spins was tried."]}, "run_times": {"this_property": ["r²SCAN+rVV10 single point with band energies, 5 runs (11 atoms, 192 k-points, spin-polarised): from 62 s (bands at 48 k-points) to 1.9 min (bands at 320 k-points) on 16 vCPUs (AMD EPYC), summing to 7.4 min.", "BoltzTraP2, band interpolation and Boltzmann transport, 3 runs (11 atoms, 13 bands): from 4 s (48 irreducible k-points) to 4 s (320 irreducible k-points) on 4 vCPUs (AMD EPYC), summing to 12 s.", "Together these used 2.0 vCPU-hours."]}}